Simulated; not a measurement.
{"formula": "Mg5In2Sn", "space_group": "I4/mmm", "property": "relaxed structure and formation energy", "method": {"name": "r²SCAN", "program": "dft", "known_error": "On alloys and other crystals with few anions or none in our tests, it missed measured formation enthalpies by 0.05 eV per atom and volumes by 1.5% on average. Its competing phases and elements may have used any of our builds. Put on one zero, their energies agreed within 0.13 meV per atom in nine of ten, but about one magnetic run in fifty ended in another state."}, "notes": ["A learned potential took the relaxation's first steps, and DFT finished it. No distortion of lower symmetry was looked for, except any that an order of spins or orbitals brings, so the crystal may be unstable against one.", "The values with spin–orbit coupling rest on a further run, with no atom moved. All the others leave it out.", "The hull is built from a list of measured and predicted phases of these elements, in the same method. Most of those were relaxed by a learned potential and then loosely by DFT, which in a few left the potential's cell as it was.", "The states at the Fermi level are averaged over about 0.1 eV.", "A label such as Mg1 counts that element's sites, in the structure's order.", "The formation energy is relative to hcp Mg, tetragonal In and grey Sn.", "r²SCAN puts grey tin, the reference for Sn, about 0.1 eV per atom too far below white tin, the metal (against the real difference in Mehl et al., arXiv:2010.07168). So a metal's formation energy can be about 0.1 eV too high for each Sn atom, as our fit to measured intermetallics also finds, with a wide scatter. That changes its energy above the hull only where elemental Sn is a competing phase."], "values": {"formation_energy_eV_per_atom": -0.125, "energy_above_hull_meV_per_atom": 55, "cohesive_energy_eV_per_atom": 2.2, "band_gap_eV": 0.0, "states_at_fermi_level_per_eV_per_atom": 0.38, "unenhanced_sommerfeld_coefficient_mJ_per_K2_per_mol_of_atoms": 0.91, "density_g_per_cm3": 4.34, "volume_Å3_per_atom": 22.47, "magnetic_order": "none", "formation_energy_with_spin_orbit_eV_per_atom": -0.126, "band_gap_with_spin_orbit_eV": 0.0, "states_at_fermi_level_with_spin_orbit_per_eV_per_atom": 0.38, "dimensions_of_bonding": 3, "is_polar": false, "nearest_neighbours_Å": {"Mg–In": 3.12, "Mg–Mg": 3.16, "Mg–Sn": 3.16}, "neighbours": {"Mg1": "8 Mg at 3.16 Å and 4 Sn at 3.19 Å [cuboctahedron]", "Mg2": "4 In (2 at 3.12 and 2 at 3.18 Å), 6 Mg (2 at 3.16 and 4 at 3.19 Å) and 2 Sn at 3.16 Å [cuboctahedron]", "In": "8 Mg (4 at 3.12 and 4 at 3.18 Å) and 4 In at 3.19 Å [cuboctahedron]", "Sn": "12 Mg (8 at 3.16 and 4 at 3.19 Å) [cuboctahedron]"}, "lowest_mixture_of_other_formulas": [{"formula": "Mg2In", "space_group": "P-62m", "share_of_atoms": 0.375, "formation_energy_eV_per_atom": -0.13, "structure_is_from": "the Materials Project"}, {"formula": "Mg2Sn", "space_group": "Fm-3m", "share_of_atoms": 0.375, "formation_energy_eV_per_atom": -0.26, "structure_is_from": "the Materials Project"}, {"formula": "MgIn", "space_group": "P4/mmm", "share_of_atoms": 0.25, "formation_energy_eV_per_atom": -0.136, "structure_is_from": "the Materials Project"}], "energy_above_that_mixture_meV_per_atom": 55}, "structure": {"cell": {"a": 4.516, "c": 17.626}, "sites": [["Mg", "2a", 0, 0, 0], ["Mg", "8g", 0, 0.5, 0.1254], ["In", "4e", 0, 0, 0.2475], ["Sn", "2b", 0, 0, 0.5]], "relaxed_in": "r²SCAN", "before_relaxation": {"source": "a calculated one from the Alexandria database", "space_group": "I4/mmm", "cell": {"a": 4.612, "c": 17.352}, "sites": [["Mg", "2a", 0, 0, 0], ["Mg", "8g", 0, 0.5, 0.1251], ["In", "4e", 0, 0, 0.2462], ["Sn", "2b", 0, 0, 0.5]]}}, "notes_on_the_results": {"notes": ["Another structure of this formula, one from Alexandria in space group Immm, lies 6 meV per atom above the crystal.", "No moments survive from a start with parallel spins."]}, "run_times": {"relaxation_and_ground_state": ["The learned potential PET-MAD, first guess at the structure, which DFT may not use (8 atoms): 21 s on 4 vCPUs (Intel Xeon).", "r²SCAN single point, 4 runs (8 atoms): from 7 s (243 k-points, light settings) to 11 s (243 k-points, spin-polarised, light settings) on 4 vCPUs (AMD EPYC), summing to 37 s.", "r²SCAN relaxation (8 atoms, 243 k-points, 5 steps): 15 s on 4 vCPUs (AMD EPYC).", "r²SCAN relaxation (8 atoms, 512 k-points, 6 steps): 11 s on 16 vCPUs (Intel Xeon).", "r²SCAN single point with band energies (8 atoms, 243 k-points, bands at 127 k-points): 13 s on 4 vCPUs (AMD EPYC).", "r²SCAN single point with density of states (8 atoms, 147 k-points, 1,176-point k-mesh for the density of states): 12 s on 4 vCPUs (AMD EPYC).", "r²SCAN+SOC single point with density of states (8 atoms, 147 k-points, 1,176-point k-mesh for the density of states): 15 s on 16 vCPUs (AMD EPYC).", "Together these used 13 vCPU-minutes."]}}